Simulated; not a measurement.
{"formula": "VMoCo6", "space_group": "P4/mmm", "property": "Bader charges", "method": {"name": "r²SCAN, with Bader's analysis of the density", "program": "our DFT code", "known_error": "In our tests on over 100 crystals, our DFT code's and VASP's mean charges of an element differed by 0.01 e in the median, and by about 0.3 e at most, in perchlorates, where our DFT code's match a calculation with all the electrons."}, "notes": ["A Bader charge is not an oxidation state: in a salt it's usually smaller, and in an alloy it also counts how the atoms share the space.", "Our own script averages the atoms' charges, and gives any maximum of the density on a bond between two like atoms of a non-metal or metalloid to those atoms.", "Electrons between the atoms, as in an electride, count as an atom's unless the density has a maximum there.", "The remaining notes are on the crystal's structure and ground state.", "r²SCAN puts the magnetic metals Cr, Fe and Co too low in energy beside many of their compounds, so one that has been made can seem unstable, most of all where that element is among its competing phases.", "r²SCAN can give a metal moments that are too large, or that the real one lacks, and can choose the wrong order."], "structure": {"cell": {"a": 4.998, "c": 3.532}, "sites": [["V", "1a", 0, 0, 0], ["Mo", "1c", 0.5, 0.5, 0], ["Co", "2f", 0, 0.5, 0], ["Co", "4k", 0.2471, 0.2471, 0.5]], "relaxed_in": "r²SCAN", "starting_structure": "a calculated one from the Alexandria database"}, "values": {"mean_charges_e": {"V": 1.13, "Mo": 0.7, "Co": -0.3}, "mean_basin_volumes_Å3": {"V": 9.0, "Mo": 12.5, "Co": 11.1}}, "ground_state": {"method": "r²SCAN", "program": "our DFT code", "energy_above_hull_meV_per_atom": 125, "magnetic_order": "ferrimagnetic"}, "run_times": {"this_property": ["Our DFT code, r²SCAN single point with Bader charges (8 atoms, 980 k-points, spin-polarised): 1.8 min on 4 vCPUs (AMD EPYC)."]}}